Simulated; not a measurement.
{"formula": "La4CAs", "space_group": "C2/c", "property": "orbital make-up of the electronic states", "method": {"name": "r²SCAN, with Löwdin's projections of the states", "program": "our DFT code", "known_error": "In our tests on 61 crystals, our DFT code and VASP agreed within 0.05 eV on a centre and 1 point on a share nine times in ten, but another choice of orbitals often changes a share by 10 to 60% of itself, and typically moves a centre by 0.1 eV, or by 0.3 for an early metal's d and 0.7 for a metal's p."}, "notes": ["Our DFT code projects the states on free atoms' orbitals, made orthogonal by Löwdin's method, and our own script averages over energy, so counts and shares are approximate.", "A shell's centre is the mean energy of the middle 80% of its filled states, over all its element's atoms, and its marks are the means around their 10% and 90% points. Its count includes its share of the bonds, so a formally empty shell has one too.", "Energies are from the Fermi level, and states are counted down to −12 eV, or −17 for La 5d, C 2p, As 4s and As 4p. A shell may have gaps between its marks, so its centre is a mean and needn't be a level. Weight in a distant band can pull a mark far out, and the centre too.", "Densities of states are of both spins, and are converged to about 5%, except beside narrow peaks and in dips. Those at the Fermi level are averaged over about 0.1 eV, so beside a steep edge they take in its tail.", "The rest of the states lies in shells that aren't named, such as most elements' outer s, or in no orbital, as between the atoms. Most metals' empty p shells aren't projected on, so their neighbours' counts and shares take in part of that weight.", "The d shell of La is wide enough to take in part of the neighbours' states, so its weight in the filled states and at the Fermi level can be too high.", "The f shell of La is empty in the free atom, so its count is mixed in from other states, and its weight in the filled states and at the Fermi level depends much on the projection."], "caution": "The crystal's structure or ground state is in some doubt; see the notes after the results.", "values": {"filled_shells": {"La 5d": {"electrons_per_atom": 2.1, "centre_eV": null, "lower_mark_eV": null, "upper_mark_eV": -0.3}, "La 4f": {"electrons_per_atom": 0.2, "centre_eV": -1.55, "lower_mark_eV": -4.6, "upper_mark_eV": -0.3}, "C 2p": {"electrons_per_atom": 3.0, "centre_eV": -1.92, "lower_mark_eV": -2.8, "upper_mark_eV": -1.2}, "As 4s": {"electrons_per_atom": 1.5, "centre_eV": -10.57, "lower_mark_eV": -10.7, "upper_mark_eV": -10.3}, "As 4p": {"electrons_per_atom": 3.8, "centre_eV": -2.71, "lower_mark_eV": -3.3, "upper_mark_eV": -1.5}}, "states_at_the_fermi_level_per_eV_per_atom": 0.74, "mean_states_per_eV_per_atom_in_ranges_from_the_fermi_level": {"−1.5 to 0 eV": 0.62, "−0.3 to 0 eV": 0.67, "0 to 0.3 eV": 0.78, "0 to 1.5 eV": 1.06}, "shares_at_the_fermi_level_percent": {"La 5d": 78, "La 4f": 6, "C 2p": 3, "As 4p": 2, "the rest": 10}, "states_at_the_fermi_level_per_eV_per_atom_of_its_element": {"La 5d": 0.87, "La 4f": 0.067, "C 2p": 0.14, "As 4s": 0.013, "As 4p": 0.1}}, "structure": {"cell": {"a": 8.527, "b": 14.848, "c": 6.655, "beta": 123.52}, "sites": [["La", "8f", 0.1342, 0.2004, 0.141], ["La", "8f", 0.2317, 0.0465, 0.7102], ["C", "4e", 0, 0.0709, 0.25], ["As", "4e", 0, 0.6159, 0.25]], "relaxed_in": "r²SCAN", "starting_structure": "a calculated one from the Alexandria database"}, "ground_state": {"method": "r²SCAN", "program": "our DFT code", "energy_above_hull_meV_per_atom": 89, "magnetic_order": "ferromagnetic", "kind_of_order_is_decided_in_this_method": false}, "notes_on_the_results": {"notes": ["Part of La 5d lies far down, among the s bands, which pull its lower mark down to −6.0 eV, and can pull its centre too, which comes out at −1.68 eV, so neither is given as a value.", "Within 1.5 eV of the Fermi level the density of states, per eV and atom and averaged over about 0.1 eV, is highest (1.49) at the upper end of that range. Within 1.5 eV of the Fermi level it is lowest (0.31) at −1.20 eV.", "The remaining notes are on the crystal's structure and ground state.", "The magnetic order is undecided, since a rougher run with opposed spins, which are slight within the atomic spheres, ended near or below parallel spins and wasn't followed up. DFT often gives a metal weak moments that the real one lacks, so this one's may not be real."]}, "run_times": {"this_property": ["Our DFT code, r²SCAN single point with density of states (12 atoms, 6×6×6 k-mesh, 11×11×11 k-mesh for the density of states, spin-polarised): 4.8 min on 16 vCPUs (Intel Xeon)."]}}